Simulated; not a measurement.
{"formula": "AgScSnS4", "space_group": "Imma", "property": "surface energy and band edges", "of": {"face": "(0 1 1)", "terminations": ["Sn, with Ag at 0.72 Å beneath it as cut", "Ag, with 3 S at 0.88 Å beneath it as cut"]}, "method": {"name": "r²SCAN on a slab", "program": "dft"}, "notes": ["The cut breaks 6.0 Sn–S (2.56 to 2.60 Å) and 4.0 Ag–S (2.48 Å) bonds per nm², for the two new faces together.", "The slab's two sides differ, so its energy and stress are their means, and any pair of numbers is in the order of the terminations.", "The slab is bare and stoichiometric. A learned potential (PET-OMat) chose its cut.", "The values leave out spin–orbit coupling.", "The remaining notes are on the crystal's structure and ground state.", "r²SCAN puts Cu's and Ag's filled d levels too high, so such a compound's gap is typically 0.6 to 1.1 eV too narrow, and can close."], "caution": "Some of these results are doubtful; see the notes after them.", "values": {"mean_surface_energy_J_per_m2": null, "ionisation_energy_eV": null, "electron_affinity_eV": null}, "structure": {"cell": {"a": 7.577, "b": 7.634, "c": 10.777}, "sites": [["Ag", "4e", 0, 0.25, 0.6343], ["Sc", "4c", 0.25, 0.25, 0.25], ["Sn", "4a", 0, 0, 0], ["S", "8h", 0, 0.0203, 0.2373], ["S", "8i", 0.2323, 0.25, 0.0065]], "relaxed_in": "r²SCAN", "starting_structure": "a calculated one from the Alexandria database", "slab": {"atoms": 42, "thickness_A": 18.7, "surface_cell": {"a": 7.58, "b": 7.61, "gamma": 60.2}}}, "ground_state": {"method": "r²SCAN", "program": "dft", "energy_above_hull_meV_per_atom": 0, "magnetic_order": "none"}, "notes_on_the_results": {"notes": ["As cut, the slab has an electric field inside, from a polar cut or from charge that passes between its sides, and it wasn't relaxed. Another termination of this face needn't have one. Such a field tilts a slab's levels, and makes its energy depend on its thickness. So its figures are unreliable, and none is given as a value."], "on_the_method": {"known_error": "None applies, since it gives no value."}}, "run_times": {"this_property": ["The learned potential PET-OMat, first guess at the structure, which DFT may not use (14 atoms): 10 s on 4 vCPUs (AMD EPYC).", "The learned potential PET-OMat, screening and relaxations of candidate slabs, 4 runs (at most 128 atoms): from 80 s (1 face) to 8.5 min (12 faces) on 16 vCPUs (AMD EPYC), summing to 14 min.", "r²SCAN single point, 23 runs: from 17 s (28 atoms, 56 k-points) to 3.7 min (84 atoms, 40 k-points, cell with vacuum) on 16 vCPUs (AMD EPYC), summing to 27 min.", "r²SCAN single point, 5 runs: from 22 s (14 atoms, 112 k-points) to 58 s (28 atoms, 16 k-points, cell with vacuum) on 4 vCPUs (AMD EPYC), summing to 2.8 min.", "r²SCAN relaxation in a fixed cell, 7 runs (cell with vacuum): from 23 s (28 atoms, 9 k-points, 6 steps) to 3.0 min (84 atoms, 6 k-points, 11 steps) on 16 vCPUs (AMD EPYC), summing to 11 min.", "r²SCAN single point with band energies, 2 runs (cell with vacuum): 41 s (42 atoms, 16 k-points, bands at 16 k-points) and 2.9 min (84 atoms, 8 k-points, bands at 17 k-points) on 16 vCPUs (AMD EPYC).", "r²SCAN single point with band energies, 2 runs (14 atoms, bands at 1 k-point): 13 s (48 k-points) and 15 s (4×4×4 k-mesh) on 4 vCPUs (AMD EPYC).", "HSE06 single point with band energies (14 atoms, 48 k-points, bands at 1 k-point): 20 s on 16 vCPUs (AMD EPYC).", "HSE06 single point (14 atoms, 48 k-points): 69 s on 16 vCPUs (AMD EPYC).", "HSE06 single point, 3 runs (cell with vacuum): from 75 s (28 atoms, 9 k-points) to 6.2 min (56 atoms, 6 k-points) on 16 vCPUs (AMD EPYC), summing to 13 min.", "Together these used 19 vCPU-hours.", "These runs were for 6 cuts of its faces together."]}}